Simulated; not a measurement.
{"formula": "RbLiNpCl5", "space_group": "C2/c", "property": "relaxed structure and formation energy", "method": {"name": "r²SCAN+rVV10", "program": "dft", "known_error": "On compounds of Pa to Cm in our tests, with or without rVV10, it missed over 50 measured formation enthalpies by 0.07 to 0.08 eV per atom and 147 volumes by 2.2% on average."}, "notes": ["A learned potential took the relaxation's first steps, and DFT finished it. No distortion of lower symmetry was looked for, except any that an order of spins or orbitals brings, so the crystal may be unstable against one.", "The values with spin–orbit coupling rest on a further run, with no atom moved and the spins started along c. All the others leave it out. With Pa to Cm we haven't tested the coupling's effect on the formation energy against measurement, and it can differ much between functionals and between programs.", "The hull is built from a list of measured and predicted phases of these elements, in the same method. Most of those were relaxed by a learned potential and then loosely by DFT, which in a few left the potential's cell as it was.", "In our tests the cohesive energies of Th to Cm missed by up to 1 eV per atom.", "A label such as Cl1 counts that element's sites, in the structure's order.", "The formation energy is relative to bcc Rb, bcc Li, α-Np and Cl₂ molecules.", "Our list of phases has no other structure of this formula, so none was compared.", "A partly filled 5f shell has several states in r²SCAN, and a calculation can end in one that is up to 0.1 eV per atom above the lowest, with another gap and another ranking of the magnetic orders.", "The moments on neptunium are the spins alone, without the orbital moment, which opposes the spin and is usually as large or larger. The real moments on neptunium, and their order, may be quite different, or they may vanish.", "Neptunium has no stable isotope, so this crystal is radioactive.", "Its gap is called direct or indirect in the zone of the magnetic cell, which is twice as large as the crystal's primitive cell and folds its bands. r²SCAN puts the filled 5f levels of neptunium too high and the empty ones too low, so the real gap may be much wider than r²SCAN's, as it was by 1.5 to 2 eV in our tests of three dioxides.", "With spin–orbit coupling a gap in r²SCAN+rVV10 is usually too narrow, so it needn't be nearer the real one than the gap without.", "r²SCAN+rVV10 can choose the wrong magnetic order, or give one to a crystal that really has none."], "values": {"formation_energy_eV_per_atom": -2.313, "energy_above_hull_meV_per_atom": 82, "cohesive_energy_eV_per_atom": 4.05, "band_gap_eV": 1.92, "gap_is_direct": true, "least_direct_gap_eV": 1.92, "density_g_per_cm3": 3.45, "volume_Å3_per_atom": 30.5, "magnetic_order": "antiferromagnetic", "kind_of_order_is_decided_in_this_method": true, "net_moment_μB_per_formula_unit": 0.0, "formation_energy_with_spin_orbit_eV_per_atom": -2.283, "band_gap_with_spin_orbit_eV": 1.76, "dimensions_of_bonding": 3, "is_polar": false, "nearest_neighbours_Å": {"Li–Cl": 2.35, "Np–Cl": 2.73, "Rb–Cl": 3.2}, "neighbours": {"Rb": "9 Cl (5 at 3.20 to 3.28 and 4 at 3.91 to 4.00 Å) and 1 Li at 4.00 Å", "Li": "4 Cl (2 at 2.35 and 2 at 2.41 Å) [LiCl₄ tetrahedron, angles 102 to 118°]", "Np": "6 Cl (2 at 2.73, 2 at 2.74 and 2 at 2.75 Å) [NpCl₆ octahedron, angles 83 to 97°]", "Cl1": "2 Np at 2.73 Å (128° apart) and 1 Rb at 3.20 Å", "Cl2": "1 Li at 2.35 Å, 1 Np at 2.74 Å and 2 Rb at 3.22 and 3.91 Å", "Cl3": "1 Li at 2.41 Å, 1 Np at 2.75 Å and 2 Rb at 3.28 and 4.00 Å"}, "lowest_mixture_of_other_formulas": [{"formula": "Rb2NpCl5", "space_group": "Pnma", "share_of_atoms": 0.5, "formation_energy_eV_per_atom": -2.46, "structure_is_by_analogy": true}, {"formula": "LiCl", "space_group": "Fm-3m", "share_of_atoms": 0.25, "formation_energy_eV_per_atom": -2.126, "structure_is_from": "the Materials Project"}, {"formula": "NpCl3", "space_group": "P6_3/m", "share_of_atoms": 0.25, "formation_energy_eV_per_atom": -2.533, "structure_is_from": "the Materials Project"}], "energy_above_that_mixture_meV_per_atom": 82}, "structure": {"cell": {"a": 8.673, "b": 12.204, "c": 9.821, "beta": 110.14}, "sites": [["Rb", "4e", 0, 0.3601, 0.25], ["Li", "4e", 0, 0.6876, 0.25], ["Np", "4a", 0, 0, 0], ["Cl", "4e", 0, 0.098, 0.25], ["Cl", "8f", 0.1157, 0.2001, 0.6163], ["Cl", "8f", 0.1841, 0.4255, 0.9376]], "relaxed_in": "r²SCAN+rVV10", "before_relaxation": {"source": "a calculated one from the Alexandria database", "space_group": "C2/c", "cell": {"a": 9.13, "b": 12.342, "c": 10.274, "beta": 113.67}, "sites": [["Rb", "4e", 0, 0.3462, 0.25], ["Li", "4e", 0, 0.6913, 0.25], ["Np", "4a", 0, 0, 0], ["Cl", "4e", 0, 0.0787, 0.25], ["Cl", "8f", 0.1048, 0.2012, 0.6109], ["Cl", "8f", 0.1918, 0.4319, 0.9186]]}}, "notes_on_the_results": {"notes": ["Through its 4 Cl, Li shares corners with 4 Np. Through its 6 Cl, Np shares corners with 4 Li and 2 Np (Np–Cl–Np 128°). That count leaves out Rb."]}, "run_times": {"relaxation_and_ground_state": ["The learned potential PET-OMat, first guess at the structure, which DFT may not use (16 atoms): 13 s on 4 vCPUs (AMD EPYC).", "r²SCAN+rVV10 single point, 13 runs (spin-polarised): from 21 s (16 atoms, 16 k-points, light settings) to 19 min (32 atoms, 48 k-points) on 16 vCPUs, summing to 2.2 h.", "r²SCAN+rVV10 single point, 3 runs (16 atoms, spin-polarised, light settings): from 2.2 min (16 k-points) to 2.8 min (18 k-points) on 4 vCPUs (Intel Xeon), summing to 7.6 min.", "r²SCAN+rVV10 relaxation, with its SCF unconverged, 3 runs (spin-polarised): from 2.4 min to 4.8 min (both of those: 32 atoms, 12 k-points) on 16 vCPUs, summing to 11 min.", "r²SCAN+rVV10 relaxation, 3 runs (spin-polarised): from 4.2 min (32 atoms, 12 k-points, 2 steps) to 17 min (16 atoms, 3×3×3 k-mesh, 8 steps) on 16 vCPUs, summing to 33 min.", "r²SCAN+rVV10 single point with band energies, 3 runs (32 atoms, spin-polarised): from 6.1 min (8 k-points, bands at 12 k-points) to 22 min (48 k-points, bands at 18 k-points) on 16 vCPUs (Intel Xeon), summing to 50 min.", "r²SCAN+rVV10+SOC single point with band energies, 2 runs (32 atoms, 8 k-points): 78 min (bands at 12 k-points) and 1.8 h (with a search for the band edges over many further k-points) on 16 vCPUs (Intel Xeon).", "Together these used 110 vCPU-hours."]}}